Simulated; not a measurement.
{"formula": "Zr2Ru3Sb2", "space_group": "R3m", "property": "band gap", "method": {"name": "HSE06, without phonons or spin–orbit coupling, but for the values that name the coupling", "program": "dft"}, "notes": ["HSE06's band edges were sought on its k-mesh, at points where the ground state's bands lie at or near their edges, and where its own levels pointed to a narrower gap. So a place that symmetry doesn't fix is usually taken from those bands, and is only rough.", "The change that spin–orbit coupling makes to the gap is from HSE06 made self-consistent with it.", "Coordinates of k are in the reciprocal axes of the conventional cell."], "values": {"band_gap_eV": 1.2, "gap_type": "indirect", "valence_top_at": "Γ", "conduction_bottom_at": "near k = (0.21, 0.39, 0.99)", "least_direct_gap_eV": 1.34, "least_direct_gap_at": "Γ", "band_gap_with_spin_orbit_eV": 1.15, "least_direct_gap_with_spin_orbit_eV": 1.29}, "structure": {"cell": {"a": 4.504, "c": 21.958}, "sites": [["Zr", "3a", 0, 0, 0], ["Zr", "3a", 0, 0, 0.4922], ["Ru", "3a", 0, 0, 0.1245], ["Ru", "3a", 0, 0, 0.6185], ["Ru", "3a", 0, 0, 0.8729], ["Sb", "3a", 0, 0, 0.2511], ["Sb", "3a", 0, 0, 0.7433]], "relaxed_in": "r²SCAN", "starting_structure": "a calculated one from the Open Quantum Materials Database"}, "ground_state": {"method": "r²SCAN", "program": "dft", "energy_above_hull_meV_per_atom": 0, "band_gap_eV": 0.78, "band_gap_with_spin_orbit_eV": 0.73, "magnetic_order": "none"}, "notes_on_the_results": {"on_the_method": {"known_error": "In our tests on 13 compounds of Ru, Rh or Os without moments, to which it gave under 2.3 eV, HSE06's gap was always wider than the measured one, by 0.35 eV on average."}}, "run_times": {"this_property": ["HSE06 single point with band energies, 2 runs (7 atoms): 17 s (32 k-points, bands at 1 k-point) and 30 s (108 k-points, bands at 5 k-points) on 16 vCPUs (AMD EPYC).", "HSE06+SOC single point with band energies (7 atoms, 32 k-points, bands at 1 k-point): 87 s on 16 vCPUs (AMD EPYC).", "Together these used 36 vCPU-minutes."]}}